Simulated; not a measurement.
{"formula": "Li3Pb2US6", "space_group": "C2/m", "property": "orbital make-up of the electronic states", "method": {"name": "r²SCAN, with Löwdin's projections of the states", "program": "our DFT code", "known_error": "In our tests on 61 crystals, our DFT code and VASP agreed within 0.05 eV on a centre and 1 point on a share nine times in ten, but another choice of orbitals often changes a share by 10 to 60% of itself, and typically moves a centre by 0.1 eV, or by 0.3 for an early metal's d and 0.7 for a metal's p."}, "notes": ["Our DFT code projects the states on free atoms' orbitals, made orthogonal by Löwdin's method, and our own script averages over energy, so counts and shares are approximate.", "A shell's centre is the mean energy of the middle 80% of its filled states, over all its element's atoms, and its marks are the means around their 10% and 90% points. Its count includes its share of the bonds, so a formally empty shell has one too.", "Energies are from the valence-band top, and states are counted down to −12 eV, or −17 for Pb 6s, Pb 6p, U 6d and S 3p. A shell may have gaps between its marks, so its centre is a mean and needn't be a level. Weight in a distant band can pull a mark far out, and the centre too.", "In reality the 5f states of U are much changed by spin–orbit coupling and by correlation, which are left out, so their figures are only a rough guide.", "The shares of the highest filled and the lowest empty state are means over any states that are degenerate with them. Those within 0.3 eV can differ, since a flatter band nearby can outweigh that state.", "The rest of the states lies in shells that aren't named, such as most elements' outer s, or in no orbital, as between the atoms. Most metals' empty p shells aren't projected on, so their neighbours' counts and shares take in part of that weight.", "The d shell of U is wide enough to take in part of the neighbours' states, so its weight in the filled states can be too high.", "These states are calculated without spin–orbit coupling, which would split Pb 6p.", "The remaining notes are on the crystal's structure and ground state.", "A partly filled 5f shell has several states in r²SCAN, and a calculation can end in one that is up to 0.1 eV per atom above the lowest, with another gap and another ranking of the magnetic orders.", "The ground state's moments on uranium are the spins alone, without the orbital moments that spin–orbit coupling brings. The real moments on uranium, and their order, may be quite different, or they may vanish.", "r²SCAN puts the filled 5f levels of uranium too high and the empty ones too low, so the real gap may be much wider than r²SCAN's.", "With spin–orbit coupling a gap in r²SCAN is usually too narrow, so it needn't be nearer the real one than the gap without.", "r²SCAN can choose the wrong magnetic order, or give one to a crystal that really has none."], "values": {"filled_shells": {"Pb 6s": {"electrons_per_atom": 1.9, "centre_eV": -6.57, "lower_mark_eV": -9.2, "upper_mark_eV": -0.8}, "Pb 6p": {"electrons_per_atom": 1.5, "centre_eV": null, "lower_mark_eV": null, "upper_mark_eV": -1.8}, "U 6d": {"electrons_per_atom": 2.7, "centre_eV": null, "lower_mark_eV": null, "upper_mark_eV": -1.4}, "U 5f": {"electrons_per_atom": 2.8, "centre_eV": -0.93, "lower_mark_eV": -2.4, "upper_mark_eV": -0.1}, "S 3p": {"electrons_per_atom": 4.7, "centre_eV": -2.14, "lower_mark_eV": -3.8, "upper_mark_eV": -1.0}}, "shares_within_0.3_eV_of_the_valence_band_top_percent": {"U 5f": 86, "S 3p": 10, "Pb 6s": 3, "the rest": 1}, "shares_within_0.3_eV_of_the_conduction_band_bottom_percent": {"U 5f": 76, "S 3p": 18, "Pb 6p": 2, "the rest": 4}, "shares_of_the_highest_filled_state_percent": {"S 3p": 61, "U 5f": 20, "Pb 6s": 17, "the rest": 2}, "shares_of_the_lowest_empty_state_percent": {"U 5f": 69, "S 3p": 21, "Pb 6p": 5, "the rest": 5}}, "structure": {"cell": {"a": 6.978, "b": 12.564, "c": 6.533, "beta": 109.21}, "sites": [["Li", "2a", 0, 0, 0], ["Li", "4g", 0, 0.369, 0], ["Pb", "4h", 0, 0.1728, 0.5], ["U", "2d", 0, 0.5, 0.5], ["S", "4i", 0.2645, 0, 0.7426], ["S", "8j", 0.2257, 0.353, 0.7563]], "relaxed_in": "r²SCAN", "starting_structure": "a calculated one from the Alexandria database"}, "ground_state": {"method": "r²SCAN", "program": "our DFT code", "energy_above_hull_meV_per_atom": 12, "magnetic_order": "antiferromagnetic"}, "notes_on_the_results": {"notes": ["Part of Pb 6p lies far down, among the s bands, which pull its lower mark down to −11.9 eV, and can pull its centre too, which comes out at −4.12 eV, so neither is given as a value.", "Part of U 6d lies far down, among the s bands, which pull its lower mark down to −12.2 eV, and can pull its centre too, which comes out at −4.74 eV, so neither is given as a value."]}, "run_times": {"this_property": ["Our DFT code, r²SCAN single point with density of states (24 atoms, 75 k-points, 500-point k-mesh for the density of states, spin-polarised): 4.3 min on 16 vCPUs (Intel Xeon)."]}}